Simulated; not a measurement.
{"formula": "BiRuO5", "space_group": "P1", "property": "surface energy and band edges", "of": {"face": "(0 0 1)", "terminations": ["O, with 2 O at 0.51 Å beneath it as cut", "O, with O at 0.56 Å and O at 0.65 Å beneath it as cut"]}, "method": {"name": "r²SCAN+rVV10 on a slab, with HSE06 for the band edges that are marked so", "program": "dft", "known_error": "Magnets with a gap are untested, and on ten faces of other crystals ionisation energies were on average 0.8 eV too low in r²SCAN and 0.4 eV off in HSE06, and up to 1.7 and 1.1 too low."}, "notes": ["The slab was started in the crystal's magnetic order, and no other was tried at the face.", "Layers, chains or molecules can stay where the learned potential left them, with forces under the limit, so the outer atoms' moves are unsure.", "The moments are sizes, for each element's outermost atoms, however deep those lie. Each is within a sphere whose radius is about 0.4 of its atom's shortest bond, so a change in that bond at the face changes the value by that alone.", "The cut breaks no bond between nearest neighbours.", "The slab's two sides differ, so its energy and stress are their means, and any pair of numbers is in the order of the terminations.", "The slab's atoms weren't shaken in DFT, so any distortion that orders the orbitals at the face may have been missed. In our tests with a U on six faces whose ions have a choice of orbitals, shaking lowered two surface energies, by 12 and 23%.", "The slab is bare and stoichiometric. A learned potential (PET-OMat) chose its cut and starting positions, from which r²SCAN+rVV10 relaxed it, with its middle held. A reconstruction may have been missed.", "The remaining notes are on the crystal's structure and ground state.", "Without a U, the gap in r²SCAN+rVV10 of a compound with moments on an open d shell can be several times too narrow.", "The magnetic orders were compared without spin–orbit coupling, which is strong on Ru, and can change which is lowest.", "r²SCAN+rVV10 can choose the wrong magnetic order, or give one to a crystal that really has none."], "caution": "The crystal's structure or ground state is in some doubt; see the notes after the results.", "values": {"mean_surface_energy_J_per_m2": 0.14, "cleavage_energy_meV_per_A2": 17.3, "ionisation_energy_eV": [6.98, 6.93], "electron_affinity_eV": [6.69, 6.64], "ionisation_energy_hse06_eV": [7.92, 7.86], "electron_affinity_hse06_eV": [6.79, 6.73], "mean_tensile_surface_stress_averaged_over_directions_N_per_m": 0.1, "outer_atoms_move_out_from_slab_middle_A": [{"O": 0.08}, {"O": 0.01}], "moment_within_spheres_of_topmost_atoms_μB": [{"Ru": 0.44}, {"Ru": 0.44}], "their_moment_within_spheres_in_the_crystal_μB": [{"Ru": 0.43}, {"Ru": 0.43}]}, "structure": {"cell": {"a": 5.632, "b": 5.713, "c": 8.092, "alpha": 111.01, "beta": 90.32, "gamma": 113}, "sites": [["Bi", "1a", 0, 0, 0], ["Bi", "1a", 0.4127, 0.7757, 0.6358], ["Ru", "1a", 0.4056, 0.6367, 0.0677], ["Ru", "1a", 0.7871, 0.3442, 0.5823], ["O", "1a", 0.0793, 0.3418, 0.5019], ["O", "1a", 0.0512, 0.743, 0.7529], ["O", "1a", 0.2399, 0.3286, 0.8787], ["O", "1a", 0.259, 0.4753, 0.215], ["O", "1a", 0.2801, 0.8886, 0.1281], ["O", "1a", 0.5765, 0.0014, 0.4353], ["O", "1a", 0.6277, 0.5061, 0.5052], ["O", "1a", 0.5832, 0.8164, 0.8846], ["O", "1a", 0.7112, 0.2635, 0.7703], ["O", "1a", 0.7385, 0.7283, 0.1396]], "relaxed_in": "r²SCAN+rVV10", "starting_structure": "a calculated one from the Alexandria database", "slab": {"atoms": 56, "thickness_A": 29.8, "surface_cell": {"a": 5.63, "b": 6.26, "gamma": 57.1}}}, "ground_state": {"method": "r²SCAN+rVV10", "program": "dft", "energy_above_hull_meV_per_atom": 159, "magnetic_order": "antiferromagnetic"}, "notes_on_the_results": {"notes": ["The values leave out spin–orbit coupling, which takes the crystal's gap from 0.28 to 0.24 eV, and can move both band edges.", "The remaining notes are on the crystal's structure and ground state.", "The crystal's relaxation moved far from the starting structure."]}, "run_times": {"this_property": ["The learned potential PET-OMat, first guess at the structure, which DFT may not use (28 atoms): 11 s on 4 vCPUs (AMD EPYC).", "The learned potential PET-OMat, screening and relaxations of candidate slabs, 2 runs: 5.7 min (at most 200 atoms, 3 faces) and 11 min (at most 96 atoms, 10 faces) on 16 vCPUs (AMD EPYC).", "r²SCAN+rVV10 single point, 5 runs (spin-polarised): from 17 s (28 atoms, 9 k-points, cell with vacuum) to 90 s (56 atoms, 25 k-points, cell with vacuum) on 16 vCPUs (AMD EPYC), summing to 4.2 min.", "r²SCAN+rVV10 relaxation in a fixed cell, 2 runs (16 k-points, spin-polarised, cell with vacuum): 48 s (28 atoms, 6 steps) and 97 s (56 atoms, 5 steps) on 16 vCPUs (AMD EPYC).", "r²SCAN+rVV10 single point with band energies, 3 runs (spin-polarised): from 17 s (28 atoms, 24 k-points, bands at 1 k-point) to 2.3 min (56 atoms, 25 k-points, bands at 29 k-points, cell with vacuum) on 16 vCPUs (AMD EPYC), summing to 3.1 min.", "HSE06 single point with band energies (28 atoms, 24 k-points, bands at 6 k-points, spin-polarised): 1.9 min on 32 vCPUs (AMD EPYC).", "HSE06 single point (28 atoms, 9 k-points, spin-polarised, cell with vacuum): 90 s on 16 vCPUs (AMD EPYC).", "Together these used 8.6 vCPU-hours."]}}